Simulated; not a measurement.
{"formula": "BaCaAu4Sn2", "space_group": "R-3m", "property": "optical response and colour of a metal", "method": {"name": "r²SCAN", "program": "dft", "known_error": "In our tests on 21 metals, its reflectance near 633 nm missed the measured one by 4 percentage points in the median, but by 19 to 28 in copper, TiN and AuAl₂, and in an earlier test by 38 in VN."}, "notes": ["The spectrum is that of independent particles, without local fields or spin–orbit coupling. The free electrons' damping isn't calculated, but taken as 0.1 eV. The transitions between bands are smeared by 0.1 eV, and their lifetimes, which would smooth peaks and dips, are left out.", "A reflectance is a flat surface's at normal incidence, and the colour is that of its mirror reflection in daylight. They and ε are means over polarisations. The film is free-standing and has that mean ε, and the sunlight is AM1.5G. The sphere is far smaller than the wavelength, and a value for a range is a mean over photon energy.", "r²SCAN puts the filled d bands of Au too high, so any transitions from them begin too low, in a true metal by some tenths of an eV.", "The lowest plasmon is taken as the first energy at which ε₁ rises through zero with an ε₂ under 2, or under 5 if that zero is sharp. The strongest peak of energy loss can lie far higher. Over 8 eV ε₁ often grazes zero, so the plasmon can be many eV wide, and another zero could have counted. Its energy hasn't been tested against measurement."], "caution": "The crystal's structure or ground state is in some doubt; see the notes after the results.", "values": {"unscreened_plasma_energy_of_free_electrons_eV": 4.04, "least_unscreened_plasma_energy_over_polarisations_eV": 2.88, "polarisation_of_plasmon_and_onset": "across c", "lowest_plasmon_eV": 11.32, "interband_onset_eV": null, "reflectance_percent": {"450 nm": 62, "550 nm": 66, "633 nm": 70, "650 nm": 69}, "permittivity_at_633_nm": {"ε1": -13, "ε2": 15}, "interband_ε2": {"0.5 eV": 116, "0.75 eV": 78, "1 eV": 48, "1.25 eV": 31, "1.5 eV": 21, "2 eV": 13, "3 eV": 6.6, "5 eV": 5.7}, "plasmonic_quality_−ε1/ε2_at_633_nm": 0.84, "colour_CIELAB": {"L*": 85, "a*": 1, "b*": 4, "C*": 5}, "sunlight_absorbed_by_an_opaque_piece_percent": 32, "daylight_through_a_10_nm_film_percent": 32, "width_of_hyperbolic_range_eV": 0.0, "absorption_of_a_small_sphere_in_water_um2_per_um3": {"400 to 700 nm": 24, "700 to 1350 nm": 3.8}, "mean_interband_ε2_from_800_to_2500_nm": 55}, "structure": {"cell": {"a": 4.893, "c": 28.476}, "sites": [["Ba", "3a", 0, 0, 0], ["Ca", "3b", 0, 0, 0.5], ["Au", "6c", 0, 0, 0.1328], ["Au", "6c", 0, 0, 0.3985], ["Sn", "6c", 0, 0, 0.2399]], "relaxed_in": "r²SCAN", "starting_structure": "a calculated one from the Alexandria database"}, "ground_state": {"method": "r²SCAN", "program": "dft", "energy_above_hull_meV_per_atom": 110, "magnetic_order": "none"}, "notes_on_the_results": {"notes": ["The free electrons' plasma energy is 4.04 eV (4.5 across c and 2.9 along c). The plasmon is given for light polarised across c, where the crystal conducts best. That polarisation's ε₁ first rises through zero at 0.40 eV, but with an ε₂ of 155 that is too damped to count as a plasmon. The lowest zero that is sharp, or has little loss, is the plasmon at 11.32 eV.", "Up to 8 eV, the mean ε₂ of the transitions between bands has a local peak of 118 at 0.5 eV. For light polarised across c, the ε₂ of the transitions between bands is already over 1 at 0.3 eV, the lowest energy that is looked at, so no onset is given. A clear window, in which it stays under 1 just above the plasmon, is looked for only where the plasmon lies under 5 eV.", "At 633 nm, by axis, ε is −19 + 13i across c and 0.99 + 19i along c. Depending on the polarisation, it reflects 79% across c and 52% along c, a contrast of 28 points by the unrounded values.", "The absorption of a small sphere of it in water has no strong, clear peak between 0.5 and 5 eV, but rises to 74 μm² per μm³ by 5 eV. The sphere's plasmon needs ε₁ near −3.5 and a small ε₂.", "From 0.53 eV to 1.30 eV, ε₁ is negative for one polarisation and positive for another, and that is the widest of several such stretches. But to count as hyperbolic it has to be larger in size than ε₂ in both, and no such range is 0.05 eV wide. Within that stretch it comes nearest at 0.80 eV, where ε is −55 + 97i across c and 14 + 32i along c.", "The remaining notes are on the crystal's structure and ground state.", "Started from a learned potential's guess instead, DFT relaxes the crystal into another form, with space group R-3m and 25.35 Å³ per atom, which is 7 meV per atom lower, and which the energy above the hull doesn't count."]}, "run_times": {"this_property": ["r²SCAN single point with independent-particle optics (8 atoms, 392 k-points, 128 bands, k·p interpolation between the k-points): 86 s on 4 vCPUs (AMD EPYC)."]}}